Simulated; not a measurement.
{"formula": "In4AsP3", "space_group": "P-43m", "property": "core-level shift in X-ray photoemission", "of": {"line": "As 3d", "reference": "arsenic, in space group 166"}, "method": {"name": "r²SCAN without spin–orbit coupling, with a core electron taken out of one atom in a supercell of 32 atoms, and the valence electrons relaxed (ΔSCF). Our own script subtracts the reference crystal's result", "program": "VASP 6.6.1, with our DFT code and pydefect 0.10.1 for a charged supercell's images", "known_error": "In our tests on 31 lines of mostly covalent crystals with a gap and no oxygen or halogen, it missed the measured shifts by 0.3 eV on average, usually too high, and by about 0.9 in diamond, AlN and ZnS, while in ionic oxides most shifts were about 1 eV too high."}, "notes": ["The hole leaves the supercell charged. The screening part includes a correction of +0.22 eV for its periodic images, with the electrons' permittivity of 10.3 that our DFT code gives in r²SCAN.", "Counted from the valence band's top, as the known error's measurements of such crystals are too, a shift tells as much of that top as of the atom's charge. Counted from the Fermi level, as most spectra are, the line would lie higher by up to that top's real distance from the conduction band. The top is r²SCAN's, whose error differs between kinds of state, so a small shift between two crystals with unlike tops may be the functional's.", "A positive shift is a higher binding energy than the reference's. The initial-state part is from the level's depth in the ground state, and the screening part is positive where the hole is screened less well than in the reference. Satellites, vibrations and surfaces are left out.", "The level's depth is from the crystal's own cell, and the screening part from two runs of the supercell with the same settings, with the hole and without. There the hole's atom is a species of its own, and the others may have softer PAW files.", "The reference was calculated at its measured structure."], "caution": "Some of these results are doubtful; see the notes after them.", "structure": {"cell": {"a": 5.934}, "sites": [["In", "4e", 0.2539, 0.2539, 0.2539], ["As", "1a", 0, 0, 0], ["P", "3c", 0, 0.5, 0.5]], "relaxed_in": "r²SCAN+rVV10", "starting_structure": "an ordered model of a disordered alloy, made by putting other elements into a structure from the Materials Project or the Crystallography Open Database and relaxing it with the learned potential PET-OMat"}, "values": {"binding_energy_from_the_valence_band_top_eV": 40.01, "binding_energy_shift_eV": -1.69, "initial_state_part_eV": -1.93, "screening_part_eV": 0.25, "counted_from": "the valence band's top", "reference_counted_from": "the Fermi level"}, "ground_state": {"method": "r²SCAN+rVV10", "program": "our DFT code", "energy_above_hull_meV_per_atom": 4, "magnetic_order": "none"}, "notes_on_the_results": {"notes": ["In the supercell of the reference, arsenic, the hole raises the Fermi level by 0.2 eV, so these energies may all be too low by up to that much.", "The remaining notes are on the crystal's structure and ground state.", "At its size, the gap in r²SCAN+rVV10 is typically 20 to 40% too narrow, by our tests, and can be under half the real one."]}, "run_times": {"this_property": ["Our DFT code, r²SCAN DFPT permittivity and Born charges with their ground state (8 atoms, 256 k-points, 256-point k-mesh for the density and further k-points of its own for the field's response): 18 s on 16 vCPUs (AMD EPYC).", "pydefect, image-charge correction: 2 s on 4 vCPUs (AMD EPYC).", "Its runs, timed or not, include those on its reference."]}}